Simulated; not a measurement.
{"formula": "RbPuSnBr6", "space_group": "P312", "property": "magnetic ground state among collinear orders", "method": {"name": "r²SCAN+U (U = 1 eV on Pu)", "program": "dft", "known_error": "Our tests don't give its error for the magnetic order of a compound of Np or Pu, and it can choose the wrong order, or give one to a crystal that really has none."}, "notes": ["The moments are spins alone, and a site's is that within a sphere whose radius is about 0.4 of its atom's shortest bond.", "The values with spin–orbit coupling rest on a further run, with no atom moved and the spins started along c. All the others leave it out. A small change in an actinide's spin doesn't show that the coupling matters little.", "The moments on plutonium are the spins alone, without the orbital moment, which opposes the spin and is usually as large or larger. The real moments on plutonium, and their order, may be quite different, or they may vanish. With five 5f electrons plutonium's real moment is about 1 μB at most, and with six it is zero, so a larger spin here doesn't mean a larger real moment.", "With a U, an order of the f orbitals can distort a crystal far more than it really does."], "caution": "Some of these results are doubtful; see the notes after them.", "values": {"magnetic_order": "ferromagnetic", "kind_of_order_is_decided_in_this_method": false, "net_moment_μB_per_formula_unit": 5.0, "magnetisation_T": 0.16, "site_moments_μB": {"Pu": 4.81}, "with_spin_orbit": {"sizes_of_spin_moments_μB": {"Pu": 4.65}, "net_spin_moment_μB_per_formula_unit": 4.86}, "without_it_on_the_same_k_points": {"sizes_of_spin_moments_μB": {"Pu": 4.81}, "net_spin_moment_μB_per_formula_unit": 5.0}, "list_of_orders": [{"order": "parallel spins", "energy_meV_per_magnetic_atom": 0}, {"order": "spins opposed in all of the Pu–Pu pairs at 7.28 Å, none at 7.65 Å and none at 7.67 Å", "energy_meV_per_magnetic_atom": 0.2}, {"order": "spins opposed in none of the Pu–Pu pairs at 7.28 Å, all at 7.65 Å and half at 7.67 Å", "energy_meV_per_magnetic_atom": 0.3}, {"order": "spins opposed in none of the Pu–Pu pairs at 7.28 Å, none at 7.65 Å and all at 7.67 Å", "energy_meV_per_magnetic_atom": 0.3}]}, "structure": {"cell": {"a": 7.662, "c": 7.282}, "sites": [["Rb", "1a", 0, 0, 0], ["Pu", "1d", "1/3", "2/3", 0.5], ["Sn", "1f", "2/3", "1/3", 0.5], ["Br", "6l", 0.009, 0.3741, 0.2727]], "relaxed_in": "r²SCAN+U (U = 1 eV on Pu)", "starting_structure": "a calculated one from the Alexandria database"}, "ground_state": {"method": "r²SCAN+U", "program": "dft", "energy_above_hull_meV_per_atom": 16}, "notes_on_the_results": {"notes": ["By their coarse meshes of k-points, the list's energies can be several meV off.", "The crystal's relaxation began in space group C2 with 9 atoms in the primitive cell, and ended within 0.03 Å of the higher symmetry of space group P312.", "The magnetic order is undecided, since the lowest states are too close to rank with confidence. One of them has opposed spins and no net moment, and the values are for another. The spins lie 7.3 Å or more apart and hardly couple, so they would be paramagnetic at all but the lowest temperatures.", "This is the lowest state found from six collinear starts. The list's distances and energies, per Pu, are from rougher runs with fewer k-points, on the structure relaxed from parallel spins. With the two compared states relaxed and with the full k-points, the best other state lies within 0.1 meV per Pu of it. In the rougher runs, an opposed order at +0.3 meV per Pu has a gap in r²SCAN+U that is 0.07 eV wider than parallel spins'. The list leaves out further states, from +0.3 up.", "An order of the f orbitals strains the crystal by up to 0.3% and shifts atoms by up to 0.02 Å, which is averaged out in the structure that is given.", "The electrons with a U may settle in several states, and this is the lowest that a search found in this cell. The orbitals with a U have less symmetry than the starting structure, and the atoms were free to follow."]}}